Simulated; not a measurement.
{"reaction": "WF4 → WF3 + F", "what": "Loss of F from tungsten tetrafluoride as a radical, in the gas", "about": "Each species is calculated as one uncharged molecule in vacuum, in its lowest form found, whatever its form in a real solid, liquid or vapour. Molecules are chosen to fill series, and some have never been made.", "series": ["Loss of F from MF4 as a radical, in the gas", "Loss of X from WX4 as a radical, in the gas", "Loss of F from WFₙ as a radical, in the gas"], "method": {"program": "The DFT code, in Gaussian basis sets, with all electrons and scalar relativity (X2C).", "structures": "Shapes, conformers and spins were searched with the learned potential OrbMol-v2. The lowest few of each spin were then relaxed in PBE0-D3(BJ), which also gave the harmonic vibrations. That used x2c-TZVPPall on C and H, and the energies' basis on other atoms.", "energies": "Single points on those structures, each with a search for lower electronic states, in x2c-TZVPPall (quadruple zeta from K on) with added diffuse functions, and with no counterpoise correction. Open shells are unrestricted, and so is a singlet where that lowers it. Each species has the spin that is lowest in ωB97M-V, which is the main method. ωB97M(2) is a double hybrid. Its second-order term can fail badly for a partly filled d shell, above all in the first row.", "CCSD(T)": "On restricted Hartree–Fock orbitals, in x2c-TZVPPall, plus MP2's change on going to x2c-QZVPPall with added diffuse functions. Hf to Hg instead have cc-pwCVTZ-PP and cc-pwCVQZ-PP, with core potentials. The valence is correlated, with any shells just under it, and the rest is frozen. It isn't extrapolated to a complete basis.", "thermal_terms": "An ideal gas at 1 bar, of rigid rotors with PBE0-D3(BJ)'s unscaled harmonic vibrations. The entropy of modes under about 100 cm⁻¹ is damped by Grimme's formula. Only one conformer counts, so entropies and free energies of floppy molecules are rough. All the methods share these terms, and the spin–orbit shift.", "charges_and_bond_orders": "Intrinsic charges and spin populations come from the DFT code's own form of intrinsic atomic orbitals, and bond orders are Wiberg–Mayer indices in similar orbitals.", "spin_orbit_coupling": "Its shift is that of self-consistent two-component PBE0, in a triple-zeta basis with spin–orbit core potentials on heavy atoms. A light degenerate radical has its first-order lowering instead, and a free F, Cl or Br atom has its hydride's shift plus that lowering (an atom's from the DFT code's built-in PBE atom)."}, "check_against_measurements": "On 30 measured transition metals' bond enthalpies (nearly all to F, Cl or methyl, and none of them to Zr or Hf), ωB97M-V is off by a mean of 18 kJ/mol (4.8%), and passes the marks that were set beforehand. Its changes between like molecules are 23% off, and 47 of the 49 clear ones have the right sign. The other methods' mean errors are PBE0-D3(BJ) 3.7%, r²SCAN-D4 6.2%, ωB97M(2) 5.3%, CCSD(T) 3.8% on 25. CCSD(T)'s leaves out 1 case with a free Cu atom or opposed spins, withheld by a rule made after this check showed that such values can be far off.", "check_of_the_search": "Of 139 random reactions that were searched again, with 2.5 times the effort and other random starts, 0 of 263 species and 2 of 32 saddles came out over 4 kJ/mol lower. The largest fall in a barrier was 41 kJ/mol (13%). The reaction enthalpies moved by a mean of 0.1 kJ/mol (0.04%). That leaves out 1 whose repeat hadn't ended.", "products_less_reactants": {"enthalpy_at_298_K_kJ_per_mol": {"ωB97M-V": 519.0, "PBE0-D3(BJ)": 491.3, "r²SCAN-D4": 524.8, "ωB97M(2)": 528.5, "CCSD(T)": 524.0}, "agreement": "The 5 values agree on its sign. They span 37 kJ/mol, or 7% of ωB97M-V's.", "its_parts_kJ_per_mol": {"ωB97M-V electronic energy": 521.4, "spin–orbit shift": 1.8, "PBE0-D3(BJ) zero-point energy": -7.8, "heating to 298 K": 3.7}, "PBE0-D3(BJ)_entropy_at_298_K_J_per_mol_K": 146, "ωB97M-V_Gibbs_energy_at_1_bar_kJ_per_mol": {"298 K": 475, "500 K": 445, "700 K": 415}, "D3(BJ)_dispersion's_part_of_PBE0's_value_kJ_per_mol": 2.0}, "the_broken_bond_in_PBE0-D3(BJ)": {"ligand": "F", "distances_Å": {"W–F": 1.821}, "bond_order": 0.88, "relaxed_force_constant_N_per_m": 532, "ligand's_intrinsic_charge_e": -0.42, "ligand's_Bader_charge_e": -0.62, "electronic_energy_to_part_the_unrelaxed_fragments_kJ_per_mol": 608, "their_relaxation_afterwards_kJ_per_mol": {"the rest": -114, "the ligand": 0}}, "ceilings_on_the_rate": {"method": "A rough ceiling, as no path was searched: the equilibrium constant, times the rate at which the two products would rejoin if every collision of hard spheres 5 Å across did so, and at most kT/h. A barrier to rejoining, a change of spin or the need to line up makes the real rate lower, perhaps by powers of ten. It's the forward rate alone, in the high-pressure limit, so a small molecule at a reactor's pressure can be far slower, and a surface far faster. The rates aren't checked against measurements, and an error of 10 kJ/mol changes one 8-fold at 300 °C. The methods share their entropies, whose error can be tenfold too, and isn't in the spread.", "200 °C": {"log10_of_the_rate_per_s": {"ωB97M-V": -39.7, "PBE0-D3(BJ)": -36.6, "r²SCAN-D4": -40.3, "ωB97M(2)": -40.7, "CCSD(T)": -40.2}, "spread_across_methods_in_powers_of_ten": 4.1, "in_ωB97M-V": {"set_by": "the products' parting", "ΔH_kJ_per_mol": 520, "log10_of_the_prefactor_of_exp(−ΔH/RT)_per_s": 17.7}}, "300 °C": {"log10_of_the_rate_per_s": {"ωB97M-V": -29.7, "PBE0-D3(BJ)": -27.1, "r²SCAN-D4": -30.2, "ωB97M(2)": -30.5, "CCSD(T)": -30.1}, "spread_across_methods_in_powers_of_ten": 3.4, "in_ωB97M-V": {"set_by": "the products' parting", "ΔH_kJ_per_mol": 520, "log10_of_the_prefactor_of_exp(−ΔH/RT)_per_s": 17.7}}, "400 °C": {"log10_of_the_rate_per_s": {"ωB97M-V": -22.7, "PBE0-D3(BJ)": -20.5, "r²SCAN-D4": -23.1, "ωB97M(2)": -23.4, "CCSD(T)": -23.1}, "spread_across_methods_in_powers_of_ten": 2.9, "in_ωB97M-V": {"set_by": "the products' parting", "ΔH_kJ_per_mol": 520, "log10_of_the_prefactor_of_exp(−ΔH/RT)_per_s": 17.7}}}, "species": [{"species": "WF4", "name": "tungsten tetrafluoride", "formula": "F4W", "spin": "singlet", "spins_tried": ["singlet", "triplet"], "electronic_energies_of_other_low_spins_over_this_one_kJ_per_mol": {"triplet": {"ωB97M-V": 52.8, "PBE0-D3(BJ)": 37.0, "r²SCAN-D4": 46.2, "ωB97M(2)": 64.7}}, "starts_relaxed": {"by the learned potential": 34, "by DFT, until clearly higher": 10}, "in_PBE0-D3(BJ)": {"bonds_to_the_centre": [{"ligand": "F", "count": 4, "distances_Å": {"W–F": 1.821}, "bond_order": 0.88, "relaxed_force_constant_N_per_m": 532, "ligand's_intrinsic_charge_e": -0.42}], "angles_degrees": {"F–W–F": [92, 159]}, "centre's_charge_e": {"intrinsic": 1.69, "Bader": 2.49}, "dipole_moment_D": 0.0, "highest_filled_level_eV": -7.31, "orbital_gap_eV": 3.95, "zero_point_energy_kJ_per_mol": 23.1, "entropy_at_298_K_J_per_mol_K": 331, "strongest_harmonic_infrared_bands_[cm⁻¹,km/mol]": [[167, 3], [192, 33], [700, 15], [724, 439]], "atoms_Å": "W 0.000 0.000 0.000; F 0.075 -1.737 -0.541; F 0.448 1.759 0.153; F 0.791 -0.401 1.591; F -1.314 0.378 -1.203"}}, {"species": "WF3", "name": "tungsten trifluoride", "formula": "F3W", "spin": "quartet", "⟨S²⟩_in_ωB97M-V": 3.755, "spins_tried": ["doublet", "quartet"], "electronic_energies_of_other_low_spins_over_this_one_kJ_per_mol": {"broken-symmetry doublet (a mixture of spins, with ⟨S²⟩ = 0.93 in ωB97M-V)": {"ωB97M-V": 16.1, "PBE0-D3(BJ)": 32.2, "r²SCAN-D4": 18.5, "ωB97M(2)": 17.0}}, "starts_relaxed": {"by the learned potential": 34, "by DFT, until clearly higher": 10}, "in_PBE0-D3(BJ)": {"bonds_to_the_centre": [{"ligand": "F", "count": 3, "distances_Å": {"W–F": 1.859}, "bond_order": 0.81, "relaxed_force_constant_N_per_m": 470, "ligand's_intrinsic_charge_e": -0.5}], "angles_degrees": {"F–W–F": [120]}, "centre's_charge_e": {"intrinsic": 1.49, "Bader": 2.0}, "centre's_intrinsic_spin_population": 2.86, "dipole_moment_D": 0.0, "highest_filled_level_eV": -6.55, "orbital_gap_eV": 3.79, "zero_point_energy_kJ_per_mol": 15.3, "entropy_at_298_K_J_per_mol_K": 318, "strongest_harmonic_infrared_bands_[cm⁻¹,km/mol]": [[150, 6], [162, 7], [692, 321]], "atoms_Å": "W 0.000 0.000 0.000; F 0.896 -1.088 -1.212; F 0.012 1.845 -0.222; F -0.908 -0.758 1.434"}}, {"species": "F", "name": "fluorine atom", "formula": "F", "smiles": "[F]", "spin": "doublet", "⟨S²⟩_in_ωB97M-V": 0.752}], "run_times": ["search over shapes, conformers and spins, with the learned potential OrbMol-v2, 2 runs (4 to 5 atoms): 20 to 29 s each on 4 vCPUs (AMD EPYC).", "PBE0-D3(BJ) relaxations and vibrations, in the DFT code, 3 runs (1 to 5 atoms): 4 to 1,306 s each on 4 vCPUs (AMD EPYC).", "single points in four functionals, with PBE0's charges and bond orders, in the DFT code, 5 runs (1 to 5 atoms): 3 to 210 s each on 4 vCPUs (AMD EPYC).", "PBE0 single points without and with spin–orbit coupling, in the DFT code, 3 runs (2 to 5 atoms): 3 to 35 s each on 4 vCPUs (AMD EPYC).", "CCSD(T) in a triple-zeta basis, and MP2 in a quadruple-zeta one, in the DFT code, 2 runs (4 to 5 atoms): 43 to 89 s each on 8 vCPUs (AMD EPYC).", "CCSD(T) in a triple-zeta basis, and MP2 in a quadruple-zeta one, in the DFT code (1 atoms): 4 s on 4 vCPUs (AMD EPYC).", "PBE0-D3(BJ) single points of the two unrelaxed fragments, in the DFT code (4 atoms): 9 s on 4 vCPUs (AMD EPYC)."]}